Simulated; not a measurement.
{"formula": "Tl2SnF4", "space_group": "P2_1/m", "property": "band gap", "method": {"name": "HSE06, without phonons or spin–orbit coupling, but for the values that name the coupling", "program": "dft", "known_error": "In our tests on 150 semiconductors to which it gave 1 to 4 eV, HSE06 missed the measured gap by 0.3 eV on average, and was up to about 1 eV too narrow in ionic ones."}, "notes": ["HSE06's band edges were sought on its k-mesh, at points where the ground state's bands lie at or near their edges, and where its own levels pointed to a narrower gap. So a place that symmetry doesn't fix is usually taken from those bands, and is only rough.", "The change that spin–orbit coupling makes to the gap is from HSE06 made self-consistent with it.", "In our tests on five halides of Tl or Pb, HSE06's gap with the coupling was 0.4 to 1.0 eV narrower than the measured one.", "Coordinates of k are in the reciprocal axes of the conventional cell."], "structure": {"cell": {"a": 6.515, "b": 6.106, "c": 7.936, "beta": 115.44}, "sites": [["Tl", "2e", 0.1066, 0.25, 0.1611], ["Tl", "2e", 0.7581, 0.25, 0.5137], ["Sn", "2e", 0.3958, 0.25, 0.8444], ["F", "2e", 0.3387, 0.25, 0.571], ["F", "2e", 0.7602, 0.25, 0.8512], ["F", "4f", 0.1294, 0.0136, 0.74]], "relaxed_in": "r²SCAN", "starting_structure": "a calculated one from the Alexandria database"}, "values": {"band_gap_eV": 3.17, "gap_type": "indirect", "valence_top_at": "zone-boundary point k = (0.5, 0, −0.5)", "conduction_bottom_at": "Γ", "least_direct_gap_eV": 3.38, "least_direct_gap_at": "near k = (0.28, 0, −0.33)", "band_gap_with_spin_orbit_eV": 3.12, "least_direct_gap_with_spin_orbit_eV": 3.34}, "ground_state": {"method": "r²SCAN", "program": "dft", "energy_above_hull_meV_per_atom": 43, "band_gap_eV": 2.64, "band_gap_with_spin_orbit_eV": 2.58, "magnetic_order": "none"}, "run_times": {"this_property": ["HSE06 single point with band energies, 2 runs (14 atoms): 13 s (20 k-points, bands at 2 k-points) and 20 s (36 k-points, bands at 7 k-points) on 16 vCPUs (Intel Xeon).", "HSE06+SOC single point with band energies (14 atoms, 20 k-points, bands at 2 k-points): 1.9 min on 16 vCPUs (Intel Xeon).", "Together these used 40 vCPU-minutes."]}}